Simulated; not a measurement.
{"formula": "Ca2NiIr3Sn4", "space_group": "P-4m2", "property": "Mössbauer parameters", "of": {"nucleus": "119Sn"}, "method": {"name": "r²SCAN", "program": "dft", "known_error": "In our tests its isomer shifts missed 27 measured ones by 0.12 mm/s on average, and its splittings were typically a quarter off, and too large for tin(II)."}, "notes": ["The parameters are for atoms at rest. Velocities are for the γ ray of 23.87 keV. The splitting has the sign of eQVzz, for the excited level's tabulated quadrupole moment Q of −132 mb (Stone, IAEA, INDC(NDS)-0833, 2021). A site's number counts its element's sites in the structure's order.", "The hyperfine field rests on the calculated magnetic order, leaves out its orbital and dipolar parts, and isn't given as a value. At Sb in Pd₂MnSb it was 15% too large (Phys. Rev. C 13, OSTI 7362589).", "The isomer shift is against CaSnO₃ or SnO₂, from the density at the nucleus by a straight line that is fitted to the measured shifts of 27 sites. How well it ranks similar crystals hasn't been tested.", "Spin–orbit coupling is left out, which can move the gradients at and beside Ir and Sn. In our tests it moved some heavy elements' by next to nothing, and Bi's in Bi₂Se₃ by over half.", "The gradients are those of the magnetic state, whose order, uneven filling of the orbitals or slight distortion can give a site a gradient or an asymmetry that the structure's symmetry forbids."], "caution": "The crystal's structure or ground state is in some doubt; see the notes after the results.", "values": {"sites": {"Sn1": {"isomer_shift_mm_per_s": 1.55, "quadrupole_splitting_mm_per_s": 0.65, "Vzz_1e21_V_per_m2": -7.87, "asymmetry": 0, "Vzz_axis": "along c", "contact_hyperfine_field_T": null}, "Sn2": {"isomer_shift_mm_per_s": 1.55, "quadrupole_splitting_mm_per_s": 0.62, "Vzz_1e21_V_per_m2": -7.51, "asymmetry": 0, "Vzz_axis": "along c", "contact_hyperfine_field_T": null}, "Sn3": {"isomer_shift_mm_per_s": 1.6, "quadrupole_splitting_mm_per_s": -0.81, "Vzz_1e21_V_per_m2": 9.3, "asymmetry": 0.55, "Vzz_axis": "at right angles to c", "contact_hyperfine_field_T": null}}, "mean_isomer_shift_mm_per_s": 1.57}, "structure": {"cell": {"a": 4.412, "c": 10.904}, "sites": [["Ca", "2g", 0, 0.5, 0.2429], ["Ni", "1a", 0, 0, 0], ["Ir", "1b", 0.5, 0.5, 0], ["Ir", "2g", 0, 0.5, 0.6354], ["Sn", "1c", 0.5, 0.5, 0.5], ["Sn", "1d", 0, 0, 0.5], ["Sn", "2g", 0, 0.5, 0.8743]], "relaxed_in": "r²SCAN", "starting_structure": "a calculated one from the Alexandria database"}, "ground_state": {"method": "r²SCAN", "program": "dft", "energy_above_hull_meV_per_atom": 65, "magnetic_order": "ferromagnetic", "kind_of_order_is_decided_in_this_method": false}, "notes_on_the_results": {"notes": ["At Sn1 the calculation gives a contact hyperfine field of −0.4 T, counted as positive along the crystal's net spin moment.", "At Sn2 the calculation gives a contact hyperfine field of −0.9 T, counted as positive along the crystal's net spin moment.", "At Sn3 the calculation gives a contact hyperfine field of +3.1 T, counted as positive along the crystal's net spin moment.", "By Löwdin's projections, Sn1's valence shell holds 1.35 s and 2.70 p electrons, of which the p orbital along the axis of Vzz holds 1.02 electrons, and the two across it 0.84 each on average; Sn2's valence shell holds 1.35 s and 2.70 p electrons, of which the p orbital along the axis of Vzz holds 1.02 electrons, and the two across it 0.84 each on average; Sn3's valence shell holds 1.42 s and 3.02 p electrons, of which the p orbital along the axis of Vzz holds 1.01 electrons, and the two across it 1.00 each on average. These counts move charge from anions to cations, so they compare only between sites with like neighbours, and to about 0.03 electron. In our tests an imbalance of under 0.2 electron followed the gradient poorly. In a few test crystals an s electron was worth about +3.6 mm/s of shift, and a p electron −0.4.", "The remaining notes are on the crystal's structure and ground state.", "The magnetic order is undecided, since the lowest states are too close to rank with confidence. DFT often gives a metal weak moments that the real one lacks, so this one's may not be real."]}, "run_times": {"this_property": ["r²SCAN single point with electric field gradients, 2 runs (10 atoms, spin-polarised): 67 s (800 k-points) and 2.4 min (1,960 k-points) on 16 vCPUs (AMD EPYC).", "r²SCAN single point (10 atoms, 512 k-points, spin-polarised): 57 s on 16 vCPUs (AMD EPYC).", "Together these used 71 vCPU-minutes."]}}